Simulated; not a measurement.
{"formula": "WFeRhPt", "space_group": "I-4m2", "property": "magnetic ground state among collinear orders", "method": {"name": "r²SCAN", "program": "dft", "known_error": "On metals of V to Ni other than oxides and halides in our tests, it told rightly whether a magnet has a net moment or is an antiferromagnet in 82 of 96, made strong magnets' net moments 14% too large on average, and gave moments to 13 of 22 that have no magnetic order. Its competing phases and elements may have used any of our builds. Put on one zero, their energies agreed within 0.13 meV per atom in nine of ten, but about one magnetic run in fifty ended in another state."}, "notes": ["The moments are spins alone, and a site's is that within a sphere whose radius is about 0.4 of its atom's shortest bond.", "The values with spin–orbit coupling rest on a further run, with no atom moved and the spins started along c. All the others leave it out.", "Moments that are too large can reverse the polarisation's sign, as they do in iron.", "r²SCAN puts the magnetic metals Cr, Fe and Co too low in energy beside many of their compounds, so one that has been made can seem unstable, most of all where that element is among its competing phases.", "In our tests r²SCAN made most magnetic metals' net moments too large, a few by over half. A weak moment can be several times too large, and even a large one may not be real."], "caution": "Some of these results are doubtful; see the notes after them.", "values": {"magnetic_order": "ferromagnetic", "kind_of_order_is_decided_in_this_method": true, "net_moment_μB_per_formula_unit": 2.59, "magnetisation_T": 0.54, "site_moments_μB": {"W": -0.37, "Fe": 2.95, "Rh": 0.15, "Pt": 0.06}, "spin_polarisation_at_fermi_level_percent": -21, "with_spin_orbit": {"sizes_of_spin_moments_μB": {"W": 0.35, "Fe": 2.94, "Rh": 0.15}, "net_spin_moment_μB_per_formula_unit": 2.61}, "without_it_on_the_same_k_points": {"sizes_of_spin_moments_μB": {"W": 0.37, "Fe": 2.95, "Rh": 0.15}, "net_spin_moment_μB_per_formula_unit": 2.6}, "list_of_orders": [{"order": "parallel spins", "energy_meV_per_magnetic_atom": 0}, {"order": "spins opposed in 1/4 of the Fe–Fe pairs at 3.83 Å and 1/4 at 4.70 Å", "energy_meV_per_magnetic_atom": 67}, {"order": "spins opposed in all of the Fe–Fe pairs at 3.83 Å and half at 4.70 Å", "energy_meV_per_magnetic_atom": 132}, {"order": "spins opposed in none of the Fe–Fe pairs at 3.83 Å and all at 4.70 Å", "energy_meV_per_magnetic_atom": 136}]}, "structure": {"cell": {"a": 3.833, "c": 7.676}, "sites": [["W", "2a", 0, 0, 0], ["Fe", "2b", 0, 0, 0.5], ["Rh", "2c", 0, 0.5, 0.25], ["Pt", "2d", 0, 0.5, 0.75]], "relaxed_in": "r²SCAN", "starting_structure": "a calculated one from the Alexandria database"}, "ground_state": {"method": "r²SCAN", "program": "dft", "energy_above_hull_meV_per_atom": 34}, "notes_on_the_results": {"notes": ["By their coarse meshes of k-points, the list's energies can be several meV off.", "The polarisation is averaged over about 0.1 eV, and is negative since it favours the minority spin.", "The opposed moments on W are too small to count in the order's name, and over 0.5 μB they would make it ferrimagnetic.", "This is the lowest state found from eight collinear starts. The list's distances and energies, per Fe, are from rougher runs with fewer k-points, on the structure relaxed from parallel spins. With the two compared states relaxed and with the full k-points, the best other state of short period (spins opposed in all of the pairs at 3.83 Å and half at 4.70 Å) lies 129 meV per Fe higher. An order that turns over less often, as with two layers up and two down, or unevenly, as with one spin in four, lies closer to parallel spins, at +68 meV per Fe with the full k-points, but isn't counted as the best other state. The list leaves out further states, from +140 up."]}}